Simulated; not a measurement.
{"formula": "RbNa2NiO2", "space_group": "I4/mmm", "property": "orbital make-up of the electronic states", "method": {"name": "r²SCAN, with Löwdin's projections of the states", "program": "our DFT code", "known_error": "In our tests on 61 crystals, our DFT code and VASP agreed within 0.05 eV on a centre and 1 point on a share nine times in ten, but another choice of orbitals often changes a share by 10 to 60% of itself, and typically moves a centre by 0.1 eV, or by 0.3 for an early metal's d and 0.7 for a metal's p."}, "notes": ["Our DFT code projects the states on free atoms' orbitals, made orthogonal by Löwdin's method, and our own script averages over energy, so counts and shares are approximate.", "A shell's centre is the mean energy of the middle 80% of its filled states, over all its element's atoms, and its marks are the means around their 10% and 90% points. Its count includes its share of the bonds, so a formally empty shell has one too.", "What a shell has below the lowest energy that is counted, as in the 2s bands of N, O and F, is left out, so its count can be short.", "Energies are from the valence-band top, and states are counted down to −12 eV, or −17 for Rb 4p. A shell may have gaps between its marks, so its centre is a mean and needn't be a level. Weight in a distant band can pull a mark far out, and the centre too.", "The shares of the highest filled and the lowest empty state are means over any states that are degenerate with them. Those within 0.3 eV can differ, since a flatter band nearby can outweigh that state.", "The rest of the states lies in shells that aren't named, such as most elements' outer s, or in no orbital, as between the atoms. Most metals' empty p shells aren't projected on, so their neighbours' counts and shares take in part of that weight.", "These states are calculated without spin–orbit coupling, which would split Rb 4p.", "The remaining notes are on the crystal's structure and ground state.", "r²SCAN can choose the wrong magnetic order, or give one to a crystal that really has none."], "caution": "The crystal's structure or ground state is in some doubt; see the notes after the results.", "structure": {"cell": {"a": 4.619, "c": 9.465}, "sites": [["Rb", "2a", 0, 0, 0], ["Na", "4d", 0, 0.5, 0.25], ["Ni", "2b", 0, 0, 0.5], ["O", "4e", 0, 0, 0.3139]], "relaxed_in": "r²SCAN", "starting_structure": "a calculated one from the Materials Project"}, "values": {"filled_shells": {"Rb 4p": {"electrons_per_atom": 5.9, "centre_eV": -12.67, "lower_mark_eV": -12.8, "upper_mark_eV": -12.6}, "Ni 3d": {"electrons_per_atom": 8.5, "centre_eV": -2.0, "lower_mark_eV": -4.8, "upper_mark_eV": -0.5}, "O 2p": {"electrons_per_atom": 5.3, "centre_eV": -3.67, "lower_mark_eV": -5.2, "upper_mark_eV": -1.9}}, "shares_within_0.3_eV_of_the_valence_band_top_percent": {"Ni 3d": 69, "O 2p": 29, "the rest": 2}, "shares_within_0.3_eV_of_the_conduction_band_bottom_percent": {"Ni 3d": 77, "O 2p": 21, "the rest": 2}, "shares_of_the_highest_filled_state_percent": {"Ni 3d": 65, "O 2p": 34, "the rest": 1}, "shares_of_the_lowest_empty_state_percent": {"Ni 3d": 79, "O 2p": 18, "the rest": 3}}, "ground_state": {"method": "r²SCAN", "program": "our DFT code", "energy_above_hull_meV_per_atom": 21, "magnetic_order": "antiferromagnetic", "kind_of_order_is_decided_in_this_method": false}, "notes_on_the_results": {"notes": ["The highest energy at which Rb 4p holds most of the states is −12.57 eV, and the next band begins 7.00 eV above that.", "The remaining notes are on the crystal's structure and ground state.", "The magnetic order is undecided, since the lowest states are too close to rank with confidence.", "The gap depends on the order: in r²SCAN and on the same k-points, another state, with a net moment of 1.0 μB per formula unit, has a gap that is 0.10 eV narrower.", "In its magnetic order, a distortion strains the crystal by up to 0.3% and shifts atoms by up to 0.03 Å, which is averaged out in the structure that is given.", "Without a U, the gap in r²SCAN of a compound with moments on an open d shell can be several times too narrow."]}, "run_times": {"this_property": ["Our DFT code, r²SCAN single point with density of states (12 atoms, 7×7×7 k-mesh, 13×13×13 k-mesh for the density of states, spin-polarised): 1.8 min on 16 vCPUs (AMD EPYC)."]}}